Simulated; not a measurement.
{"formula": "Ba2AuZn6Al", "space_group": "C2/m", "property": "orbital make-up of the electronic states", "method": {"name": "r²SCAN, with Löwdin's projections of the states", "program": "our DFT code", "known_error": "In our tests on 61 crystals, our DFT code and VASP agreed within 0.05 eV on a centre and 1 point on a share nine times in ten, but another choice of orbitals often changes a share by 10 to 60% of itself, and typically moves a centre by 0.1 eV, or by 0.3 for an early metal's d and 0.7 for a metal's p."}, "notes": ["Our DFT code projects the states on free atoms' orbitals, made orthogonal by Löwdin's method, and our own script averages over energy, so counts and shares are approximate.", "A shell's centre is the mean energy of the middle 80% of its filled states, over all its element's atoms, and its marks are the means around their 10% and 90% points. Its count includes its share of the bonds, so a formally empty shell has one too.", "In our tests against measurement (in arXiv:1505.05245 and arXiv:2007.11150), r²SCAN put the d states of Zn and Cd 1.6 to 3.2 eV too high.", "Energies are from the Fermi level, and states are counted down to −12 eV, or −17 for Ba 5p, Zn 3d and Al 3p. A shell may have gaps between its marks, so its centre is a mean and needn't be a level. Weight in a distant band can pull a mark far out, and the centre too.", "Densities of states are of both spins, and are converged to about 5%, except beside narrow peaks and in dips. Those at the Fermi level are averaged over about 0.1 eV, so beside a steep edge they take in its tail.", "The empty d shell of Ba is projected on for the shares, and not for the counts.", "The d shell of Ba is wide enough to take in part of the neighbours' states, so its weight at the Fermi level can be too high.", "These states are calculated without spin–orbit coupling, which would split Au 5d and Ba 5p."], "caution": "Some of these results are doubtful; see the notes after them.", "structure": {"cell": {"a": 12.345, "b": 6.152, "c": 7.725, "beta": 128.5}, "sites": [["Ba", "4i", 0.2361, 0, 0.6398], ["Au", "2a", 0, 0, 0], ["Zn", "4i", 0.249, 0, 0.1366], ["Zn", "8j", 0.0677, 0.271, 0.8341], ["Al", "2d", 0, 0.5, 0.5]], "relaxed_in": "r²SCAN", "starting_structure": "a calculated one from the Alexandria database"}, "values": {"filled_shells": {"Ba 5p": {"electrons_per_atom": 6.0, "centre_eV": -14.07, "lower_mark_eV": -14.4, "upper_mark_eV": -13.9}, "Au 5d": {"electrons_per_atom": 9.8, "centre_eV": -4.97, "lower_mark_eV": -6.7, "upper_mark_eV": -4.3}, "Zn 3d": {"electrons_per_atom": 10.0, "centre_eV": -7.54, "lower_mark_eV": -8.0, "upper_mark_eV": -7.1}, "Al 3p": {"electrons_per_atom": 3.7, "centre_eV": -2.61, "lower_mark_eV": -6.7, "upper_mark_eV": -0.5}}, "states_at_the_fermi_level_per_eV_per_atom": 0.41, "mean_states_per_eV_per_atom_in_ranges_from_the_fermi_level": {"−1.5 to 0 eV": 0.4, "−0.3 to 0 eV": 0.5, "0 to 0.3 eV": 0.32, "0 to 1.5 eV": 0.42}, "shares_at_the_fermi_level_percent": {"Ba 5d": 35, "Al 3p": 11, "Au 5d": 2, "Zn 3d": 1, "the rest": 51}, "states_at_the_fermi_level_per_eV_per_atom_of_its_element": {"Ba 5d": 0.73, "Au 5d": 0.065, "Zn 3d": 0.007, "Al 3p": 0.44}}, "ground_state": {"method": "r²SCAN", "program": "our DFT code", "energy_above_hull_meV_per_atom": 103, "magnetic_order": "none"}, "notes_on_the_results": {"notes": ["Within 1.5 eV of the Fermi level the density of states, per eV and atom and averaged over about 0.1 eV, is highest (0.58) at +1.25 eV. Within 1.5 eV of the Fermi level it is lowest (0.27) at +0.25 eV.", "The rest of the states lies in shells that aren't named, such as most elements' outer s, or in no orbital, as between the atoms. At the Fermi level it is so large that the named shells are a poor description. Most metals' empty p shells aren't projected on, so their neighbours' counts and shares take in part of that weight."]}, "run_times": {"this_property": ["Our DFT code, r²SCAN single point with density of states, 2 runs (10 atoms, 7×7×7 k-mesh, 13×13×13 k-mesh for the density of states): 82 to 97 s each on 16 vCPUs (Intel Xeon).", "Of these, the runs added for the analysis of the shells (methods run: r²SCAN) used 26 vCPU-minutes.", "Of these, the runs added for the analysis of the Fermi level (methods run: r²SCAN) used 22 vCPU-minutes.", "A calculation may also rest on runs that weren't added for it."]}}